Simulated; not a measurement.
{"formula": "C24H22I6S6", "space_group": "P-1", "property": "electric field gradients and quadrupole couplings", "method": {"name": "r²SCAN+rVV10", "program": "dft", "known_error": "In our tests on 74 crystals, 83 quadrupole couplings of various elements lay typically 10% from the measured ones, and within 25% four times in five, though small ones can be far off."}, "notes": ["The gradients are for atoms at rest. Vzz is the tensor's principal value of largest size. A coupling is the size of eQVzz/h, for the isotope's tabulated quadrupole moment Q (Stone, IAEA, INDC(NDS)-0833, 2021). A site's number counts its element's sites in the structure's order.", "Spin–orbit coupling is left out, which can move the gradients at and beside I. In our tests it moved some heavy elements' by next to nothing, and Bi's in Bi₂Se₃ by over half.", "Our tests had no ²H. Where water or a CH₃, NH₃ or NH₄ group turns, a measured coupling is an average, and can be far smaller.", "The remaining notes are on the crystal's structure and ground state.", "With spin–orbit coupling a gap in r²SCAN+rVV10 is usually too narrow, so it needn't be nearer the real one than the gap without."], "caution": "Some of these results are doubtful; see the notes after them.", "values": {"sites": {"C1": {"Vzz_1e21_V_per_m2": 3.19, "asymmetry": 0.06}, "C2": {"Vzz_1e21_V_per_m2": 2.84, "asymmetry": 0.2}, "C3": {"Vzz_1e21_V_per_m2": 1.78, "asymmetry": 0.7}, "C4": {"Vzz_1e21_V_per_m2": 1.85, "asymmetry": 0.95}, "C5": {"Vzz_1e21_V_per_m2": -1.6, "asymmetry": 0.5}, "C6": {"Vzz_1e21_V_per_m2": 3.1, "asymmetry": 0.01}, "C7": {"Vzz_1e21_V_per_m2": -1.62, "asymmetry": 0.24}, "C8": {"Vzz_1e21_V_per_m2": 3.27, "asymmetry": 0.09}, "C9": {"Vzz_1e21_V_per_m2": -1.98, "asymmetry": 0.19}, "C10": {"Vzz_1e21_V_per_m2": 2.86, "asymmetry": 0.21}, "C11": {"Vzz_1e21_V_per_m2": 3.17, "asymmetry": 0.08}, "C12": {"Vzz_1e21_V_per_m2": 1.54, "asymmetry": 0.35}, "H1": {"Vzz_1e21_V_per_m2": 2.71, "asymmetry": 0.03, "isotope": "2H", "quadrupole_coupling_size_MHz": 0.188, "highest_NQR_line_MHz": 0.142}, "H2": {"Vzz_1e21_V_per_m2": 2.82, "asymmetry": 0.06, "isotope": "2H", "quadrupole_coupling_size_MHz": 0.195, "highest_NQR_line_MHz": 0.149}, "H3": {"Vzz_1e21_V_per_m2": 2.88, "asymmetry": 0.07, "isotope": "2H", "quadrupole_coupling_size_MHz": 0.199, "highest_NQR_line_MHz": 0.153}, "H4": {"Vzz_1e21_V_per_m2": 2.72, "asymmetry": 0.05, "isotope": "2H", "quadrupole_coupling_size_MHz": 0.188, "highest_NQR_line_MHz": 0.143}, "H5": {"Vzz_1e21_V_per_m2": 2.71, "asymmetry": 0.04, "isotope": "2H", "quadrupole_coupling_size_MHz": 0.187, "highest_NQR_line_MHz": 0.142}, "H6": {"Vzz_1e21_V_per_m2": 2.85, "asymmetry": 0.05, "isotope": "2H", "quadrupole_coupling_size_MHz": 0.197, "highest_NQR_line_MHz": 0.15}, "H7": {"Vzz_1e21_V_per_m2": 2.72, "asymmetry": 0.04, "isotope": "2H", "quadrupole_coupling_size_MHz": 0.188, "highest_NQR_line_MHz": 0.143}, "H8": {"Vzz_1e21_V_per_m2": 2.86, "asymmetry": 0.07, "isotope": "2H", "quadrupole_coupling_size_MHz": 0.198, "highest_NQR_line_MHz": 0.152}, "H9": {"Vzz_1e21_V_per_m2": 2.75, "asymmetry": 0.05, "isotope": "2H", "quadrupole_coupling_size_MHz": 0.19, "highest_NQR_line_MHz": 0.145}, "H10": {"Vzz_1e21_V_per_m2": 2.73, "asymmetry": 0.06, "isotope": "2H", "quadrupole_coupling_size_MHz": 0.189, "highest_NQR_line_MHz": 0.145}, "H11": {"Vzz_1e21_V_per_m2": 2.9, "asymmetry": 0.06, "isotope": "2H", "quadrupole_coupling_size_MHz": 0.201, "highest_NQR_line_MHz": 0.153}, "S1": {"Vzz_1e21_V_per_m2": 17.0, "asymmetry": 0.42, "isotope": "33S", "quadrupole_coupling_size_MHz": 28.5, "highest_NQR_line_MHz": 14.7}, "S2": {"Vzz_1e21_V_per_m2": 14.7, "asymmetry": 0.1, "isotope": "33S", "quadrupole_coupling_size_MHz": 24.6, "highest_NQR_line_MHz": 12.3}, "S3": {"Vzz_1e21_V_per_m2": -21.6, "asymmetry": 0.87, "isotope": "33S", "quadrupole_coupling_size_MHz": 36.3, "highest_NQR_line_MHz": 20.3}, "I1": {"Vzz_1e21_V_per_m2": 66.7, "asymmetry": 0.01, "Vzz_axis": "towards a neighbouring I", "isotope": "127I", "quadrupole_coupling_size_MHz": 1110, "highest_NQR_line_MHz": 333}, "I2": {"Vzz_1e21_V_per_m2": 133, "asymmetry": 0.02, "Vzz_axis": "towards a neighbouring I", "isotope": "127I", "quadrupole_coupling_size_MHz": 2219, "highest_NQR_line_MHz": 666}, "I3": {"Vzz_1e21_V_per_m2": 76.0, "asymmetry": 0.07, "Vzz_axis": "towards a neighbouring I", "isotope": "127I", "quadrupole_coupling_size_MHz": 1265, "highest_NQR_line_MHz": 379}}}, "structure": {"cell": {"a": 7.555, "b": 10.783, "c": 11.995, "alpha": 103.02, "beta": 103.76, "gamma": 106.18}, "sites": [["C", "2i", 0.02, 0.1151, 0.194], ["C", "2i", 0.0306, 0.8983, 0.7041], ["C", "2i", 0.0442, 0.0645, 0.4982], ["C", "2i", 0.0993, 0.0852, 0.3909], ["C", "2i", 0.0944, 0.1867, 0.5942], ["C", "2i", 0.1422, 0.3381, 1.0023], ["C", "2i", 0.1778, 0.378, 0.7894], ["C", "2i", 0.2005, 0.113, 0.1873], ["C", "2i", 0.2403, 0.4415, 0.7107], ["C", "2i", 0.283, 0.0876, 0.3855], ["C", "2i", 0.3326, 0.1011, 0.2836], ["C", "2i", 0.3365, 0.5905, 0.7398], ["H", "2i", -0.0121, 0.2761, 0.9619], ["H", "2i", 0.0831, 0.8745, 0.8803], ["H", "2i", 0.1728, 0.9, 0.6995], ["H", "2i", 0.1717, 0.3915, 0.0973], ["H", "2i", 0.2336, 0.2763, 0.994], ["H", "2i", 0.2394, 0.1203, 0.107], ["H", "2i", 0.2302, 0.6411, 0.7452], ["H", "2i", 0.3849, 0.0778, 0.4608], ["H", "2i", 0.4493, 0.6311, 0.8282], ["H", "2i", 0.4017, 0.6148, 0.672], ["H", "2i", 0.4735, 0.1007, 0.2782], ["S", "2i", 0.0689, 0.2039, 0.7343], ["S", "2i", 0.2013, 0.3362, 0.572], ["S", "2i", 0.2061, 0.4701, 0.9342], ["I", "2i", 0.2664, 0.5574, 0.3864], ["I", "2i", 0.374, 0.7215, 0.2299], ["I", "2i", 0.4687, 0.8663, 0.0618]], "relaxed_in": "r²SCAN+rVV10", "starting_structure": "a measured one from the Crystallography Open Database"}, "ground_state": {"method": "r²SCAN+rVV10", "program": "dft", "energy_above_hull_meV_per_atom": 130, "magnetic_order": "none"}, "notes_on_the_results": {"notes": ["By Löwdin's projections, I1's p orbital along the axis of Vzz holds 1.47 electrons, and the two across it 1.96 each on average; I2's p orbital along the axis of Vzz holds 1.12 electrons, and the two across it 1.96 each on average; I3's p orbital along the axis of Vzz holds 1.41 electrons, and the two across it 1.95 each on average. These counts move charge from anions to cations, so they compare only between sites with like neighbours, and to about 0.03 electron. In our tests such counts followed large changes of a gradient, but not always those of about 10%.", "Where the asymmetry is near 1, Vzz's sign and axis say little.", "The remaining notes are on the crystal's structure and ground state.", "In our tests on crystals of molecules, so narrow a gap in r²SCAN+rVV10 was typically 25 to 40% narrower than HSE06's, which may itself be too narrow."]}, "run_times": {"this_property": ["r²SCAN+rVV10 single point with electric field gradients (58 atoms, 60 k-points): 40 s on 16 vCPUs (Intel Xeon).", "r²SCAN+rVV10 single point (58 atoms, 60 k-points): 65 s on 16 vCPUs (Intel Xeon).", "Together these used 28 vCPU-minutes."]}}